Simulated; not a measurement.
{"formula": "Ca3NpHf2N6", "space_group": "C2/m", "property": "plasma frequency and Fermi velocity", "method": {"name": "r²SCAN", "program": "The DFT code and BoltzTraP2 26.3.1", "known_error": "In our tests on 28 metals, its plasma frequencies missed the measured ones by 13% in the median and were mostly too high, most of all in the magnets Fe and FeSn, at 1.7 and 2.6 times the measured."}, "notes": ["BoltzTraP2 interpolated the bands from 1251 irreducible k-points. The sums over the Fermi surface are at 300 K, without spin–orbit coupling. The plasma frequency is Drude's, unscreened. All electrons are taken to have one mean free path λ, which isn't calculated. Correlations that make electrons heavier are left out.", "In reality an actinide's 5f bands are much changed by spin–orbit coupling and by correlation, which are left out, so these figures are only a rough guide wherever those bands reach the Fermi level.", "These are the figures of the magnetic order that is given, and can change much with that order.", "The remaining notes are on the crystal's structure and ground state.", "A partly filled 5f shell has several states in r²SCAN, and a calculation can end in one that is up to 0.1 eV per atom above the lowest, with another gap and another ranking of the magnetic orders. In our tests, r²SCAN's volumes for metals with moments on uranium, plutonium or americium ran from 6% too small to 15% too large.", "The ground state's moments on neptunium are the spins alone, without the orbital moments that spin–orbit coupling brings. The real moments on neptunium, and their order, may be quite different, and in many such metals they vanish.", "DFT can miss strong correlation in the 5f bands of neptunium, so the real states at the Fermi level may be quite different.", "r²SCAN can give a metal moments that are too large, or that the real one lacks, and can choose the wrong order."], "caution": "Some of these results are doubtful; see the notes after them.", "values": {"plasma_frequency_eV": 0.97, "rms_fermi_velocity_1e5_m_per_s": 2.33, "resistivity_times_mean_free_path_1e-16_ohm_m2": 136, "lowest_plasma_frequency_eV": 0.87, "highest_plasma_frequency_eV": 1.09, "resistivity_times_mean_free_path_along_best_axis_1e-16_ohm_m2": 89.3, "resistivity_times_mean_free_path_along_worst_axis_1e-16_ohm_m2": 194}, "structure": {"cell": {"a": 14.797, "b": 3.355, "c": 6.845, "beta": 104.42}, "sites": [["Ca", "2a", 0, 0, 0], ["Ca", "4i", 0.331, 0, 0.6678], ["Np", "2c", 0, 0, 0.5], ["Hf", "4i", 0.3305, 0, 0.1591], ["N", "4i", 0.1628, 0, 0.6132], ["N", "4i", 0.176, 0, 0.0654], ["N", "4i", 0.4869, 0, 0.257]], "relaxed_in": "r²SCAN", "starting_structure": "a calculated one from the Alexandria database"}, "ground_state": {"method": "r²SCAN", "program": "dft", "energy_above_hull_meV_per_atom": 18, "magnetic_order": "antiferromagnetic", "kind_of_order_is_decided_in_this_method": false}, "notes_on_the_results": {"notes": ["The plasma frequency is 1.09 eV along b, 0.94 at 13° from a and 0.87 at 13° from the normal to the ab plane, with a root mean square of 0.97. On their own k-mesh, these sums have 0.091 states per eV and atom at the Fermi level.", "The resistivity times λ is 89.3 × 10⁻¹⁶ Ω m² along b, 175 at 19° from c and 194 at 19° from the normal to the bc plane, with a harmonic mean of 136.", "In this method it has few carriers, whose number rests on a slight overlap of the bands, so these figures are only rough.", "The remaining notes are on the crystal's structure and ground state.", "The magnetic order is undecided, since the lowest states are too close to rank with confidence.", "The ground state's bands, in r²SCAN, touch or overlap only slightly, and that functional can close a real gap."]}, "run_times": {"this_property": ["r²SCAN single point with band energies, 9 runs (24 atoms, 320 k-points, spin-polarised): from 1.8 min (bands at 180 k-points) to 23 min (bands at 565 k-points) on 16 vCPUs, summing to 61 min.", "BoltzTraP2, band interpolation and Boltzmann transport, 4 runs (24 atoms, 6 bands): from 3 s (88 irreducible k-points) to 8 s (1,251 irreducible k-points) on 4 vCPUs, summing to 17 s.", "Together these used 16 vCPU-hours."]}}